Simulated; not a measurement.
{"formula": "Rb2PbBr3Cl", "space_group": "Immm", "property": "refractive index and optical absorption", "method": {"name": "r²SCAN with spin–orbit coupling, by independent particles, with the shift that would give HSE06's gap without the coupling, and without excitons, local fields or phonons", "program": "dft", "known_error": "In our tests it missed 15 measured gaps of compounds of Tl, Pb or Bi by 0.4 eV on average, mostly too low, and eight refractive indices were 4% too high."}, "notes": ["Each transition is smeared by 0.1 eV, which limits how well an onset is placed.", "If this is a halide perovskite, its gap with the coupling is far too narrow: in our tests by 0.5 eV with germanium, and in static cubic cells by 1.1 to 2.1 with tin and 1.5 with lead.", "The remaining notes are on the crystal's structure and ground state.", "Without spin–orbit coupling, the gap in r²SCAN+rVV10 of a halide of Tl or Pb is typically about 10% too narrow.", "With spin–orbit coupling a gap in r²SCAN+rVV10 is usually too narrow, so it needn't be nearer the real one than the gap without."], "values": {"refractive_index_at_long_wavelengths": 1.89, "electronic_permittivity": 3.58, "refractive_index_at_589_nm": 2.16, "refractive_index_at_589_nm_by_polarisation": {"along a": 2.09, "along b": 2.42, "along c": 1.95}, "birefringence_at_long_wavelengths": 0.122, "birefringence_at_589_nm": 0.469, "abbe_number": null, "onset_of_direct_absorption_at_1_per_μm_eV": 2.04, "onset_above_band_gap_eV": 0.0, "onset_of_direct_absorption_at_10_per_μm_eV": 3.42, "direct_absorption_at_589_nm_per_μm": 4.4, "efficiency_of_an_ideal_solar_cell_0.5_μm_thick_by_direct_absorption_percent": 21.7}, "structure": {"cell": {"a": 5.575, "b": 5.806, "c": 17.315}, "sites": [["Rb", "4i", 0, 0, 0.3638], ["Pb", "2a", 0, 0, 0], ["Br", "2d", 0.5, 0, 0.5], ["Br", "4i", 0, 0, 0.1719], ["Cl", "2b", 0, 0.5, 0.5]], "relaxed_in": "r²SCAN+rVV10", "starting_structure": "a calculated one from the Alexandria database"}, "ground_state": {"method": "r²SCAN+rVV10", "program": "dft", "energy_above_hull_meV_per_atom": 68, "magnetic_order": "none"}, "notes_on_the_results": {"notes": ["Every transition is moved up by 0.30 eV, which without the coupling would make the least direct gap 2.87 eV, as in HSE06. The coupling narrows r²SCAN's least direct gap by 0.83 eV, to 1.73 eV, which the shift makes 2.04 eV. It narrows r²SCAN's band gap by 0.83 eV, and the same change turns the 2.87 eV in HSE06 into 2.04 eV.", "Some polarisation reaches 1 per μm at 2.04 eV, and at 2.71 eV all of them do, a spread of 0.67 eV. By axis, it is first reached at 2.04 eV along a, 2.04 eV along b and 2.71 eV along c.", "Up to 9 eV, the mean ε₂, smoothed by 0.1 eV, has 5 peaks, of which the lowest in energy and the most prominent are 0.86 at 2.4 eV, 1.9 at 3.6 eV, 3.4 at 5.3 eV and 2.6 at 8.1 eV.", "Light of 589 nm lies above the direct gap, so the index there is the real part of a complex one, which we haven't tested and which can change fast with the wavelength. The mean index doesn't rise from 656 nm to 486, where it is 2.08 and 1.93, so it has no Abbe number.", "Sunlight (AM1.5G) offers 13.7 mA/cm² above the band gap of 2.04 eV, of which a film 500 nm thick on a mirror, with no reflection at its front, absorbs 13.6. With only the radiative loss of a perfect absorber with that gap, a film's efficiency would be 21.7%.", "Without the coupling, by the same functional and shift, absorption would reach 1 per μm at 2.87 eV, which is at its band gap of 2.87 eV; the spread between polarisations would be 1.15 eV; the index at 589 nm would be 1.94; the Abbe number would be 9.1; a film's efficiency would be 6.1%."]}, "run_times": {"this_property": ["r²SCAN single point, 2 runs (7 atoms): 6 s (32 k-points) and 11 s (147 k-points) on 4 vCPUs (Intel Xeon).", "r²SCAN single point with band energies, 2 runs (7 atoms, 32 k-points): 10 s (bands at 16 k-points) and 14 s (bands at 62 k-points) on 4 vCPUs (Intel Xeon).", "HSE06 single point with band energies (7 atoms, 32 k-points, bands at 1 k-point): 10 s on 16 vCPUs (Intel Xeon).", "r²SCAN+SOC single point with band energies (7 atoms, 32 k-points, with a search for the band edges over many further k-points): 11 s on 16 vCPUs (Intel Xeon).", "r²SCAN+SOC single point with independent-particle optics (7 atoms, 64 k-points, 4,096-point k-mesh for the optics, 156 bands): 6.5 min on 16 vCPUs (Intel Xeon).", "r²SCAN single point with independent-particle optics (7 atoms, 64 k-points, 4,096-point k-mesh for the optics, 78 bands): 46 s on 16 vCPUs (Intel Xeon).", "r²SCAN single point with independent-particle optics (7 atoms, 64 k-points, 78 bands, k·p interpolation between the k-points): 51 s on 4 vCPUs (Intel Xeon).", "Together these used 2.1 vCPU-hours."]}}